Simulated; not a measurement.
{"formula": "Fe3Al2B2", "space_group": "P2/m", "property": "surface energy and work function", "of": {"face": "(1 0 0)", "termination": "Al, with Fe at 0.88 Å and FeAlB at 2.10 Å beneath it as cut"}, "method": {"name": "r²SCAN on a slab", "program": "dft", "known_error": "In our r²SCAN tests on four faces of Fe and Ni, work functions were 0.25 to 1.0 eV too low, and Fe's mean surface energy matched measurement; other magnets' are untested."}, "notes": ["The slab was started in the crystal's magnetic order, and no other was tried at the face.", "The surface stress is rough: in our test on one face of a metal, it went from 0.8 to 1.9 N/m with the mesh and the thickness.", "The moments are sizes, for each element's outermost atoms, however deep those lie. Each is within a sphere whose radius is about 0.4 of its atom's shortest bond, so a change in that bond at the face changes the value by that alone.", "The cut isn't flat, but goes round some atoms.", "The cut breaks 49.3 Fe–Al (2.49 to 2.60 Å), 12.3 Al–Al (2.83 to 2.88 Å), 8.2 Al–B (2.26 Å) and 4.1 Fe–Fe (2.68 Å) bonds per nm², for the two new faces together.", "The slab is bare and stoichiometric. A learned potential (PET-OMat) chose its cut and starting positions, from which r²SCAN relaxed it. A reconstruction may have been missed, and no other thickness was tried.", "The remaining notes are on the crystal's structure and ground state.", "r²SCAN puts the magnetic metals Cr, Fe and Co too low in energy beside many of their compounds, so one that has been made can seem unstable, most of all where that element is among its competing phases.", "r²SCAN can give a metal moments that are too large, or that the real one lacks, and can choose the wrong order."], "values": {"surface_energy_J_per_m2": 2.42, "work_function_eV": 4.35, "tensile_surface_stress_averaged_over_directions_N_per_m": 2.5, "outer_atoms_move_out_from_slab_middle_A": {"Al": -0.11}, "moment_within_spheres_of_topmost_atoms_μB": {"Fe": 2.03}, "their_moment_within_spheres_in_the_crystal_μB": {"Fe": 0.99}}, "structure": {"cell": {"a": 5.744, "b": 2.799, "c": 8.689, "beta": 98.51}, "sites": [["Fe", "2m", 0.0362, 0, 0.2216], ["Fe", "2m", 0.2305, 0, 0.548], ["Fe", "2m", 0.4458, 0, 0.8447], ["Al", "2n", 0.234, 0.5, 0.0114], ["Al", "2n", 0.3989, 0.5, 0.341], ["B", "2n", 0.0289, 0.5, 0.4011], ["B", "2n", 0.228, 0.5, 0.7413]], "relaxed_in": "r²SCAN", "starting_structure": "a calculated one from the Open Quantum Materials Database", "slab": {"atoms": 56, "thickness_A": 11.4, "surface_cell": {"a": 5.6, "b": 9.13, "gamma": 72.1}}}, "ground_state": {"method": "r²SCAN", "program": "dft", "energy_above_hull_meV_per_atom": 3, "magnetic_order": "antiferromagnetic"}, "run_times": {"this_property": ["The learned potential PET-OMat, first guess at the structure, which DFT may not use (28 atoms): 9 s on 4 vCPUs (AMD EPYC).", "The learned potential PET-OMat, screening and relaxations of candidate slabs, 4 runs: from 42 s (at most 96 atoms, 1 face) to 2.7 min (at most 163 atoms, 6 faces) on 16 vCPUs (AMD EPYC), summing to 6.2 min.", "r²SCAN relaxation in a fixed cell, 3 runs (spin-polarised, cell with vacuum): from 93 s (56 atoms, 49 k-points, 6 steps) to 4.2 min (84 atoms, 28 k-points, 8 steps) on 16 vCPUs, summing to 9.0 min.", "r²SCAN single point, 6 runs (spin-polarised): from 1.8 min (56 atoms, 100 k-points, cell with vacuum) to 3.9 min (56 atoms, 60 k-points, cell with vacuum) on 16 vCPUs (AMD EPYC), summing to 19 min.", "Together these used 9.1 vCPU-hours.", "These runs were for 3 cuts of its faces together."]}}